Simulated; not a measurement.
{"formula": "Ti6Sn2ON", "space_group": "C2/m", "property": "plasma frequency and Fermi velocity", "method": {"name": "r²SCAN", "program": "The DFT code and BoltzTraP2 26.3.1", "known_error": "In our tests on 28 metals, its plasma frequencies missed the measured ones by 13% in the median and were mostly too high, most of all in the magnets Fe and FeSn, at 1.7 and 2.6 times the measured."}, "notes": ["BoltzTraP2 interpolated the bands from 1443 irreducible k-points. The sums over the Fermi surface are at 300 K, without spin–orbit coupling. The plasma frequency is Drude's, unscreened. All electrons are taken to have one mean free path λ, which isn't calculated. Correlations that make electrons heavier are left out.", "These are the figures of the magnetic order that is given, and can change much with that order."], "caution": "The crystal's structure or ground state is in some doubt; see the notes after the results.", "structure": {"cell": {"a": 10.288, "b": 5.655, "c": 6.571, "beta": 129.5}, "sites": [["Ti", "4i", 0.2513, 0, 0.1953], ["Ti", "8j", 0.0448, 0.2535, 0.2991], ["Sn", "4i", 0.2499, 0, 0.7801], ["O", "2a", 0, 0, 0], ["N", "2d", 0, 0.5, 0.5]], "relaxed_in": "r²SCAN", "starting_structure": "a calculated one from the Alexandria database"}, "values": {"plasma_frequency_eV": 2.61, "rms_fermi_velocity_1e5_m_per_s": 2.4, "resistivity_times_mean_free_path_1e-16_ohm_m2": 19.1, "lowest_plasma_frequency_eV": 2.27, "highest_plasma_frequency_eV": 2.87, "resistivity_times_mean_free_path_along_best_axis_1e-16_ohm_m2": 16.7, "resistivity_times_mean_free_path_along_worst_axis_1e-16_ohm_m2": 24.3}, "ground_state": {"method": "r²SCAN", "program": "dft", "energy_above_hull_meV_per_atom": 57, "magnetic_order": "antiferromagnetic", "kind_of_order_is_decided_in_this_method": false}, "notes_on_the_results": {"notes": ["The plasma frequency is 2.87 eV along b, 2.64 at 15° from c and 2.27 at 15° from the normal to the bc plane, with a root mean square of 2.61. On their own k-mesh, these sums have 0.67 states per eV and atom at the Fermi level.", "The resistivity times λ is 16.7 × 10⁻¹⁶ Ω m² along b, 17.7 at 9° from c and 24.3 at 9° from the normal to the bc plane, with a harmonic mean of 19.1.", "The remaining notes are on the crystal's structure and ground state.", "DFT often gives a metal weak moments that the real one lacks, so this one's may not be real."]}, "run_times": {"this_property": ["r²SCAN single point with band energies, 9 runs (20 atoms, 300 k-points, spin-polarised): from 62 s (bands at 74 k-points) to 3.0 min (bands at 320 k-points) on 16 vCPUs, summing to 15 min.", "BoltzTraP2, band interpolation and Boltzmann transport, 4 runs (20 atoms, 24 bands): from 5 s (74 irreducible k-points) to 12 s (1,443 irreducible k-points) on 4 vCPUs, summing to 28 s.", "Together these used 4.1 vCPU-hours."]}}